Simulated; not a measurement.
{"material": "amorphous Sr₀.₉Al₀.₁O₁.₀₅ on GaN", "family": "amorphous insulators on GaN and silicon carbide", "design": {"channel": "GaN", "host": "Sr", "guest": "Al", "share": 0.1, "nitrogen": 0}, "what": "one periodic stack of amorphous Sr₀.₉Al₀.₁O₁.₀₅ and GaN(0001), with two interfaces", "formula": "Al6Ga120Sr49H18N120O67", "method": "Quenched from the melt with the learned potential PET-MAD, and partly relaxed in r²SCAN with the channel's inner planes held. The barriers use this stack's line-up, HSE06 edges for the channel, and dielectric-dependent PBE0 edges for the vibrating glass. The channel is two mirrored halves, whose backs are capped with hydrogen and face each other across a gap.", "check_against_measurements": {"summary": "Barriers for holes were compared with 18 photoemission values from three groups, mostly of simple oxides on GaN. A change of insulator within one group's values was 0.63 eV off, against 1.03 eV for predicting no change, but among the metal oxides alone it was hardly better than predicting no change. Barriers for electrons failed the same check (1.6 eV off, no better than no change), and oxynitrides, the interface's own dipole and the other properties are unchecked.", "properties": {"barrier for holes": {"bar": "missed, with an error in a change of 0.63 eV, where 0.5 was allowed and predicting no change gives 1.03", "least_change_taken_as_resolved": "0.65 eV"}}, "failed": {"barrier for electrons": "an error in a change of 1.63 eV, against a bar of 0.50 and 1.60 for predicting no change"}}, "known_limit": "Against 12 measured cases on GaN and SiC, ten of this method's conduction edges were within about 0.8 eV, as often high as low. MgO's was about 3 eV too low, and that of an oxide of Al and Ti 1.5 eV too high. So a change in the barrier for electrons between insulators was no better than predicting none.", "caveats": ["By our own rule, a cell is partly crystallised if its cations' strongest Bragg peak is over half a perfect crystal's. Glassy ones have 0.15 to 0.4 of it, and some lie between.", "The hybrid's gaps of these glasses can miss those of real films by about 2 eV either way. Silica's is 9.9 eV against a measured 8.9 (Afanas'ev and Stesmans, 2000), and MgO's barriers on GaN are 2.3 eV for holes and 0.1 for electrons, against a measured 1.2 and 2.8 (Supardan and colleagues, 2019)."], "quench_ps": 13.8, "partly_crystallised": false, "strongest_bragg_peak_of_the_cations": 0.28, "barriers_ev": {"electrons": 1.08, "holes": 0.279}, "r2scan_gap_at_one_k_point_ev": 1.328, "largest_force_left_ev_angstrom": 0.067, "structure_from_learned_potential": {"lattice_angstrom": [[9.567, 5.524, 0.0], [-9.567, 5.524, 0.0], [0.0, 0.0, 52.301]], "sites_fractional": [["Ga", 0.9996, 0.5022, 0.5265], ["Ga", 0.1671, 0.8336, 0.5274], ["Ga", 0.9898, 0.9904, 0.5381], ["Ga", 0.1676, 0.3335, 0.5306], ["Ga", 0.332, 0.6584, 0.541], ["Ga", 0.3227, 0.1646, 0.539], ["Ga", 0.5131, 0.5, 0.5397], ["Ga", 0.6632, 0.8377, 0.5395], ["Ga", 0.494, 0.9944, 0.5411], ["Ga", 0.6704, 0.3242, 0.5367], ["Ga", 0.8444, 0.6653, 0.538], ["Ga", 0.8458, 0.1714, 0.5373], ["N", 0.1709, 0.667, 0.5235], ["N", 0.3336, 0.0035, 0.5248], ["N", 0.1573, 0.1611, 0.5243], ["N", 0.3406, 0.4978, 0.5253], ["N", 0.4901, 0.8269, 0.526], ["N", 0.4992, 0.3263, 0.5258], ["N", 0.6753, 0.6708, 0.5263], ["N", 0.8315, 0.9989, 0.5244], ["N", 0.6675, 0.155, 0.5251], ["N", 0.8298, 0.496, 0.5224], ["N", 0.0003, 0.8327, 0.5225], ["N", 0.0047, 0.3382, 0.5216], ["Ga", 0.1704, 0.6673, 0.485], ["Ga", 0.338, 0.0045, 0.4866], ["Ga", 0.1655, 0.1636, 0.4866], ["Ga", 0.3371, 0.5022, 0.4872], ["Ga", 0.4996, 0.8336, 0.4886], ["Ga", 0.4998, 0.333, 0.4881], ["Ga", 0.6676, 0.6682, 0.4884], ["Ga", 0.8321, 0.9989, 0.4875], ["Ga", 0.6664, 0.164, 0.4879], ["Ga", 0.8291, 0.4997, 0.4854], ["Ga", 0.9969, 0.8333, 0.4856], ["Ga", 0.9988, 0.3305, 0.4844], ["N", 0.0, 0.5, 0.4746], ["N", 0.1667, 0.8333, 0.4746], ["N", 0.0, 0.0, 0.4746], ["N", 0.1667, 0.3333, 0.4746], ["N", 0.3333, 0.6667, 0.4746], ["N", 0.3333, 0.1667, 0.4746], ["N", 0.5, 0.5, 0.4746], ["N", 0.6667, 0.8333, 0.4746], ["N", 0.5, 0.0, 0.4746], ["N", 0.6667, 0.3333, 0.4746], ["N", 0.8333, 0.6667, 0.4746], ["N", 0.8333, 0.1667, 0.4746], ["Ga", 0.0, 0.5, 0.4371], ["Ga", 0.1667, 0.8333, 0.4371], ["Ga", 0.0, 0.0, 0.4371], ["Ga", 0.1667, 0.3333, 0.4371], ["Ga", 0.3333, 0.6667, 0.4371], ["Ga", 0.3333, 0.1667, 0.4371], ["Ga", 0.5, 0.5, 0.4371], ["Ga", 0.6667, 0.8333, 0.4371], ["Ga", 0.5, 0.0, 0.4371], ["Ga", 0.6667, 0.3333, 0.4371], ["Ga", 0.8333, 0.6667, 0.4371], ["Ga", 0.8333, 0.1667, 0.4371], ["N", 0.1667, 0.6667, 0.4249], ["N", 0.3333, 1.0, 0.4249], ["N", 0.1667, 0.1667, 0.4249], ["N", 0.3333, 0.5, 0.4249], ["N", 0.5, 0.8333, 0.4249], ["N", 0.5, 0.3333, 0.4249], ["N", 0.6667, 0.6667, 0.4249], ["N", 0.8333, 1.0, 0.4249], ["N", 0.6667, 0.1667, 0.4249], ["N", 0.8333, 0.5, 0.4249], ["N", 0.0, 0.8333, 0.4249], ["N", 1.0, 0.3333, 0.4249], ["Ga", 0.1667, 0.6667, 0.3875], ["Ga", 0.3333, 1.0, 0.3875], ["Ga", 0.1667, 0.1667, 0.3875], ["Ga", 0.3333, 0.5, 0.3875], ["Ga", 0.5, 0.8333, 0.3875], ["Ga", 0.5, 0.3333, 0.3875], ["Ga", 0.6667, 0.6667, 0.3875], ["Ga", 0.8333, 1.0, 0.3875], ["Ga", 0.6667, 0.1667, 0.3875], ["Ga", 0.8333, 0.5, 0.3875], ["Ga", 0.0, 0.8333, 0.3875], ["Ga", 1.0, 0.3333, 0.3875], ["N", 0.0, 0.5, 0.3753], ["N", 0.1667, 0.8333, 0.3753], ["N", 0.0, 0.0, 0.3753], ["N", 0.1667, 0.3333, 0.3753], ["N", 0.3333, 0.6667, 0.3753], ["N", 0.3333, 0.1667, 0.3753], ["N", 0.5, 0.5, 0.3753], ["N", 0.6667, 0.8333, 0.3753], ["N", 0.5, 0.0, 0.3753], ["N", 0.6667, 0.3333, 0.3753], ["N", 0.8333, 0.6667, 0.3753], ["N", 0.8333, 0.1667, 0.3753], ["Ga", 0.0, 0.5, 0.3378], ["Ga", 0.1667, 0.8333, 0.3378], ["Ga", 0.0, 0.0, 0.3378], ["Ga", 0.1667, 0.3333, 0.3378], ["Ga", 0.3333, 0.6667, 0.3378], ["Ga", 0.3333, 0.1667, 0.3378], ["Ga", 0.5, 0.5, 0.3378], ["Ga", 0.6667, 0.8333, 0.3378], ["Ga", 0.5, 0.0, 0.3378], ["Ga", 0.6667, 0.3333, 0.3378], ["Ga", 0.8333, 0.6667, 0.3378], ["Ga", 0.8333, 0.1667, 0.3378], ["N", 0.1667, 0.6667, 0.3256], ["N", 0.3333, 1.0, 0.3256], ["N", 0.1667, 0.1667, 0.3256], ["N", 0.3333, 0.5, 0.3256], ["N", 0.5, 0.8333, 0.3256], ["N", 0.5, 0.3333, 0.3256], ["N", 0.6667, 0.6667, 0.3256], ["N", 0.8333, 1.0, 0.3256], ["N", 0.6667, 0.1667, 0.3256], ["N", 0.8333, 0.5, 0.3256], ["N", 0.0, 0.8333, 0.3256], ["N", 1.0, 0.3333, 0.3256], ["H", 0.3333, 1.0, 0.3061], ["H", 0.1667, 0.1667, 0.3061], ["H", 0.3333, 0.5, 0.3061], ["H", 0.5, 0.8333, 0.3061], ["H", 0.6667, 0.6667, 0.3061], ["H", 0.6667, 0.1667, 0.3061], ["H", 0.8333, 0.5, 0.3061], ["H", 0.0, 0.8333, 0.3061], ["H", 1.0, 0.3333, 0.3061], ["Ga", 0.9944, 0.4909, 0.9976], ["Ga", 0.1758, 0.838, 0.9974], ["Ga", 0.9945, 0.9969, 0.999], ["Ga", 0.1772, 0.3341, 0.9991], ["Ga", 0.3355, 0.6687, 0.9976], ["Ga", 0.3358, 0.1647, 0.0089], ["Ga", 0.5016, 0.507, 0.9961], ["Ga", 0.665, 0.8512, 0.0051], ["Ga", 0.5181, 0.002, 0.0024], ["Ga", 0.6549, 0.326, 0.9982], ["Ga", 0.8445, 0.6685, 0.9967], ["Ga", 0.8191, 0.1504, 0.0036], ["N", 0.1634, 0.6628, 0.01], ["N", 0.3448, 0.0006, 0.0124], ["N", 0.1653, 0.1613, 0.0125], ["N", 0.3374, 0.5042, 0.0115], ["N", 0.4902, 0.8276, 0.0152], ["N", 0.4981, 0.3404, 0.0124], ["N", 0.6722, 0.6771, 0.009], ["N", 0.839, 0.0003, 0.016], ["N", 0.6686, 0.1749, 0.0145], ["N", 0.8272, 0.4951, 0.0104], ["N", 0.0071, 0.8353, 0.011], ["N", 0.998, 0.3227, 0.0103], ["Ga", 0.1665, 0.6659, 0.0481], ["Ga", 0.3338, 0.9966, 0.0505], ["Ga", 0.1635, 0.166, 0.0503], ["Ga", 0.335, 0.5016, 0.0488], ["Ga", 0.4974, 0.8314, 0.0514], ["Ga", 0.503, 0.3376, 0.0501], ["Ga", 0.668, 0.667, 0.0483], ["Ga", 0.835, 0.0003, 0.0519], ["Ga", 0.6668, 0.1685, 0.051], ["Ga", 0.8331, 0.4997, 0.0483], ["Ga", 0.0007, 0.8331, 0.0485], ["Ga", 0.0004, 0.333, 0.0489], ["N", 0.0, 0.5, 0.0619], ["N", 0.1667, 0.8333, 0.0619], ["N", 0.0, 0.0, 0.0619], ["N", 0.1667, 0.3333, 0.0619], ["N", 0.3333, 0.6667, 0.0619], ["N", 0.3333, 0.1667, 0.0619], ["N", 0.5, 0.5, 0.0619], ["N", 0.6667, 0.8333, 0.0619], ["N", 0.5, 0.0, 0.0619], ["N", 0.6667, 0.3333, 0.0619], ["N", 0.8333, 0.6667, 0.0619], ["N", 0.8333, 0.1667, 0.0619], ["Ga", 0.0, 0.5, 0.0993], ["Ga", 0.1667, 0.8333, 0.0993], ["Ga", 0.0, 0.0, 0.0993], ["Ga", 0.1667, 0.3333, 0.0993], ["Ga", 0.3333, 0.6667, 0.0993], ["Ga", 0.3333, 0.1667, 0.0993], ["Ga", 0.5, 0.5, 0.0993], ["Ga", 0.6667, 0.8333, 0.0993], ["Ga", 0.5, 0.0, 0.0993], ["Ga", 0.6667, 0.3333, 0.0993], ["Ga", 0.8333, 0.6667, 0.0993], ["Ga", 0.8333, 0.1667, 0.0993], ["N", 0.1667, 0.6667, 0.1116], ["N", 0.3333, 1.0, 0.1116], ["N", 0.1667, 0.1667, 0.1116], ["N", 0.3333, 0.5, 0.1116], ["N", 0.5, 0.8333, 0.1116], ["N", 0.5, 0.3333, 0.1116], ["N", 0.6667, 0.6667, 0.1116], ["N", 0.8333, 1.0, 0.1116], ["N", 0.6667, 0.1667, 0.1116], ["N", 0.8333, 0.5, 0.1116], ["N", 0.0, 0.8333, 0.1116], ["N", 1.0, 0.3333, 0.1116], ["Ga", 0.1667, 0.6667, 0.149], ["Ga", 0.3333, 1.0, 0.149], ["Ga", 0.1667, 0.1667, 0.149], ["Ga", 0.3333, 0.5, 0.149], ["Ga", 0.5, 0.8333, 0.149], ["Ga", 0.5, 0.3333, 0.149], ["Ga", 0.6667, 0.6667, 0.149], ["Ga", 0.8333, 1.0, 0.149], ["Ga", 0.6667, 0.1667, 0.149], ["Ga", 0.8333, 0.5, 0.149], ["Ga", 0.0, 0.8333, 0.149], ["Ga", 1.0, 0.3333, 0.149], ["N", 0.0, 0.5, 0.1612], ["N", 0.1667, 0.8333, 0.1612], ["N", 0.0, 0.0, 0.1612], ["N", 0.1667, 0.3333, 0.1612], ["N", 0.3333, 0.6667, 0.1612], ["N", 0.3333, 0.1667, 0.1612], ["N", 0.5, 0.5, 0.1612], ["N", 0.6667, 0.8333, 0.1612], ["N", 0.5, 0.0, 0.1612], ["N", 0.6667, 0.3333, 0.1612], ["N", 0.8333, 0.6667, 0.1612], ["N", 0.8333, 0.1667, 0.1612], ["Ga", 0.0, 0.5, 0.1986], ["Ga", 0.1667, 0.8333, 0.1986], ["Ga", 0.0, 0.0, 0.1986], ["Ga", 0.1667, 0.3333, 0.1986], ["Ga", 0.3333, 0.6667, 0.1986], ["Ga", 0.3333, 0.1667, 0.1986], ["Ga", 0.5, 0.5, 0.1986], ["Ga", 0.6667, 0.8333, 0.1986], ["Ga", 0.5, 0.0, 0.1986], ["Ga", 0.6667, 0.3333, 0.1986], ["Ga", 0.8333, 0.6667, 0.1986], ["Ga", 0.8333, 0.1667, 0.1986], ["N", 0.1667, 0.6667, 0.2109], ["N", 0.3333, 1.0, 0.2109], ["N", 0.1667, 0.1667, 0.2109], ["N", 0.3333, 0.5, 0.2109], ["N", 0.5, 0.8333, 0.2109], ["N", 0.5, 0.3333, 0.2109], ["N", 0.6667, 0.6667, 0.2109], ["N", 0.8333, 1.0, 0.2109], ["N", 0.6667, 0.1667, 0.2109], ["N", 0.8333, 0.5, 0.2109], ["N", 0.0, 0.8333, 0.2109], ["N", 1.0, 0.3333, 0.2109], ["H", 0.3333, 1.0, 0.2304], ["H", 0.1667, 0.1667, 0.2304], ["H", 0.3333, 0.5, 0.2304], ["H", 0.5, 0.8333, 0.2304], ["H", 0.6667, 0.6667, 0.2304], ["H", 0.6667, 0.1667, 0.2304], ["H", 0.8333, 0.5, 0.2304], ["H", 0.0, 0.8333, 0.2304], ["H", 1.0, 0.3333, 0.2304], ["Sr", 0.3724, 0.2585, 0.9479], ["Sr", 0.6745, 0.098, 0.8773], ["O", 0.1868, 0.5288, 0.6847], ["Sr", 0.1513, 0.3272, 0.7164], ["Al", 0.9769, 0.6689, 0.8802], ["Sr", 0.3634, 0.4619, 0.665], ["O", 0.4432, 0.0841, 0.8719], ["O", 0.1181, 0.1482, 0.7523], ["O", 0.7628, 0.9301, 0.8603], ["Sr", 0.7882, 0.6897, 0.7138], ["O", 0.5866, 0.1521, 0.7891], ["Sr", 0.06, 0.9074, 0.9378], ["O", 0.6287, 0.4022, 0.8257], ["O", 0.7075, 0.888, 0.9174], ["O", 0.9699, 0.9437, 0.5716], ["O", 0.1563, 0.3225, 0.6326], ["O", 0.8792, 0.9116, 0.6914], ["O", 0.2123, 0.329, 0.9653], ["Sr", 0.2781, 0.3152, 0.782], ["O", 0.7996, 0.8129, 0.8166], ["Al", 0.0576, 0.5691, 0.6956], ["O", 0.9653, 0.7866, 0.747], ["Sr", 0.1598, 0.6647, 0.9375], ["Sr", 0.4855, 0.6424, 0.7482], ["O", 0.7896, 0.6887, 0.6381], ["O", 0.8955, 0.1599, 0.7161], ["O", 0.041, 0.0266, 0.8537], ["O", 0.9287, 0.2186, 0.5692], ["O", 0.6503, 0.2794, 0.7391], ["Sr", 0.4703, 0.2845, 0.7134], ["O", 0.1035, 0.441, 0.9135], ["O", 0.2355, 0.2023, 0.6894], ["O", 0.2788, 0.1581, 0.5729], ["O", 0.5262, 0.5294, 0.7074], ["O", 0.2173, 0.881, 0.9637], ["Sr", 0.575, 0.5744, 0.8206], ["O", 0.8787, 0.4926, 0.8936], ["O", 0.1198, 0.7509, 0.6965], ["Sr", 0.3397, 0.5197, 0.9313], ["O", 0.864, 0.7253, 0.8667], ["Sr", 0.699, 0.4454, 0.648], ["O", 0.8613, 0.6734, 0.9614], ["Sr", 0.6768, 0.8071, 0.6543], ["Sr", 0.8512, 0.4442, 0.841], ["O", 0.115, 0.9943, 0.6297], ["O", 0.4004, 0.4527, 0.8907], ["Sr", 0.6226, 0.8977, 0.8171], ["O", 0.7117, 0.3196, 0.5698], ["Sr", 0.1282, 0.9889, 0.7188], ["Sr", 0.967, 0.3146, 0.7593], ["O", 0.3775, 0.7064, 0.9637], ["Sr", 0.0654, 0.1493, 0.5969], ["Sr", 0.7143, 0.0906, 0.5924], ["Al", 0.9432, 0.373, 0.8974], ["O", 0.8029, 0.0245, 0.6314], ["O", 0.4631, 0.3572, 0.6308], ["Al", 0.7834, 0.9778, 0.7093], ["O", 0.5404, 0.5013, 0.5739], ["O", 0.7111, 0.1634, 0.8342], ["O", 0.4172, 0.9608, 0.6446], ["O", 0.2231, 0.3809, 0.8244], ["Sr", 0.3683, 0.7907, 0.6091], ["O", 0.9424, 0.9962, 0.9659], ["O", 0.6397, 0.9614, 0.6909], ["Sr", 0.7824, 0.2949, 0.7042], ["Sr", 0.2896, 0.1967, 0.8782], ["O", 0.0937, 0.7773, 0.9038], ["Sr", 0.5467, 0.015, 0.7512], ["Sr", 0.2678, 0.6081, 0.8043], ["O", 0.0023, 0.4895, 0.726], ["O", 0.652, 0.8598, 0.5736], ["Sr", 0.0158, 0.0995, 0.6575], ["O", 0.8781, 0.3792, 0.797], ["O", 0.1682, 0.1335, 0.9169], ["Sr", 0.7561, 0.7344, 0.5927], ["Sr", 0.0496, 0.4585, 0.6419], ["O", 0.5203, 0.509, 0.9609], ["Sr", 0.1373, 0.8892, 0.59], ["Al", 0.877, 0.8666, 0.8475], ["Sr", 0.8953, 0.9325, 0.7703], ["O", 0.9128, 0.5011, 0.675], ["O", 0.9562, 0.2957, 0.8688], ["Sr", 0.0219, 0.7653, 0.6509], ["O", 0.0783, 0.6407, 0.8563], ["O", 0.9101, 0.663, 0.57], ["Sr", 0.9301, 0.0534, 0.8947], ["O", 0.4608, 0.9987, 0.5755], ["O", 0.2212, 0.4749, 0.7625], ["Sr", 0.231, 0.4959, 0.8671], ["O", 0.1078, 0.675, 0.6178], ["Sr", 0.9851, 0.1873, 0.8313], ["O", 0.7181, 0.8641, 0.7365], ["O", 0.2778, 0.6068, 0.5735], ["Sr", 0.9854, 0.2426, 0.9478], ["O", 0.3367, 0.951, 0.7286], ["O", 0.4445, 0.6603, 0.636], ["Sr", 0.6859, 0.4118, 0.7758], ["Sr", 0.4884, 0.1659, 0.8281], ["Sr", 0.3652, 0.4816, 0.6034], ["Sr", 0.9323, 0.474, 0.5878], ["Sr", 0.3745, 0.8461, 0.6857], ["O", 0.8289, 0.1049, 0.7908], ["Sr", 0.6591, 0.1114, 0.6528], ["Sr", 0.296, 0.8309, 0.8738], ["O", 0.4299, 0.7097, 0.8438], ["Sr", 0.3454, 0.1368, 0.6516], ["Sr", 0.5268, 0.9244, 0.9377], ["Sr", 0.7809, 0.4397, 0.9401], ["Sr", 0.7102, 0.7635, 0.9531], ["Al", 0.7508, 0.2011, 0.8015], ["O", 0.813, 0.2296, 0.9153], ["O", 0.7972, 0.3218, 0.6241], ["O", 0.3868, 0.7476, 0.9067], ["O", 0.4565, 0.7925, 0.7811], ["Sr", 0.1429, 0.7284, 0.7446], ["O", 0.577, 0.2473, 0.678], ["O", 0.9786, 0.4584, 0.9633], ["O", 0.6642, 0.995, 0.9793], ["Sr", 0.5751, 0.7205, 0.8831], ["O", 0.5195, 0.4947, 0.7775], ["O", 0.5913, 0.2656, 0.9655], ["Sr", 0.5082, 0.2709, 0.5913]]}, "structure_after_r2scan": {"lattice_angstrom": [[9.567, 5.524, 0.0], [-9.567, 5.524, 0.0], [0.0, 0.0, 52.301]], "sites_fractional": [["Ga", 0.0001, 0.5021, 0.5276], ["Ga", 0.1659, 0.8347, 0.5287], ["Ga", 0.9912, 0.9938, 0.5386], ["Ga", 0.1678, 0.3341, 0.5313], ["Ga", 0.3313, 0.6609, 0.5407], ["Ga", 0.3246, 0.1664, 0.5393], ["Ga", 0.5114, 0.5017, 0.5394], ["Ga", 0.664, 0.8406, 0.5393], ["Ga", 0.4911, 0.9938, 0.5401], ["Ga", 0.6682, 0.3246, 0.5367], ["Ga", 0.8416, 0.6667, 0.5378], ["Ga", 0.8436, 0.1717, 0.5373], ["N", 0.1699, 0.6682, 0.5235], ["N", 0.3321, 0.0041, 0.5244], ["N", 0.1588, 0.1628, 0.5244], ["N", 0.3394, 0.4994, 0.5254], ["N", 0.4907, 0.8278, 0.5256], ["N", 0.4993, 0.3288, 0.5256], ["N", 0.6738, 0.6724, 0.526], ["N", 0.8329, 0.0014, 0.5243], ["N", 0.6663, 0.156, 0.5249], ["N", 0.8306, 0.4969, 0.5228], ["N", 0.9997, 0.8342, 0.5229], ["N", 0.0046, 0.3381, 0.5218], ["Ga", 0.1702, 0.6678, 0.4854], ["Ga", 0.3372, 0.0041, 0.4868], ["Ga", 0.1655, 0.1639, 0.487], ["Ga", 0.3368, 0.5021, 0.4875], ["Ga", 0.4996, 0.8335, 0.4885], ["Ga", 0.4996, 0.3331, 0.4882], ["Ga", 0.6674, 0.6685, 0.4885], ["Ga", 0.8325, 0.9993, 0.4877], ["Ga", 0.6662, 0.164, 0.4879], ["Ga", 0.8295, 0.4997, 0.4859], ["Ga", 0.9973, 0.8337, 0.4861], ["Ga", 0.9991, 0.3308, 0.4849], ["N", 0.0, 0.5, 0.4746], ["N", 0.1667, 0.8333, 0.4746], ["N", 0.0, 0.0, 0.4746], ["N", 0.1667, 0.3333, 0.4746], ["N", 0.3333, 0.6667, 0.4746], ["N", 0.3333, 0.1667, 0.4746], ["N", 0.5, 0.5, 0.4746], ["N", 0.6667, 0.8333, 0.4746], ["N", 0.5, 0.0, 0.4746], ["N", 0.6667, 0.3333, 0.4746], ["N", 0.8333, 0.6667, 0.4746], ["N", 0.8333, 0.1667, 0.4746], ["Ga", 0.0, 0.5, 0.4371], ["Ga", 0.1667, 0.8333, 0.4371], ["Ga", 0.0, 0.0, 0.4371], ["Ga", 0.1667, 0.3333, 0.4371], ["Ga", 0.3333, 0.6667, 0.4371], ["Ga", 0.3333, 0.1667, 0.4371], ["Ga", 0.5, 0.5, 0.4371], ["Ga", 0.6667, 0.8333, 0.4371], ["Ga", 0.5, 0.0, 0.4371], ["Ga", 0.6667, 0.3333, 0.4371], ["Ga", 0.8333, 0.6667, 0.4371], ["Ga", 0.8333, 0.1667, 0.4371], ["N", 0.1667, 0.6667, 0.4249], ["N", 0.3333, 1.0, 0.4249], ["N", 0.1667, 0.1667, 0.4249], ["N", 0.3333, 0.5, 0.4249], ["N", 0.5, 0.8333, 0.4249], ["N", 0.5, 0.3333, 0.4249], ["N", 0.6667, 0.6667, 0.4249], ["N", 0.8333, 1.0, 0.4249], ["N", 0.6667, 0.1667, 0.4249], ["N", 0.8333, 0.5, 0.4249], ["N", 0.0, 0.8333, 0.4249], ["N", 1.0, 0.3333, 0.4249], ["Ga", 0.1667, 0.6667, 0.3875], ["Ga", 0.3333, 1.0, 0.3875], ["Ga", 0.1667, 0.1667, 0.3875], ["Ga", 0.3333, 0.5, 0.3875], ["Ga", 0.5, 0.8333, 0.3875], ["Ga", 0.5, 0.3333, 0.3875], ["Ga", 0.6667, 0.6667, 0.3875], ["Ga", 0.8333, 1.0, 0.3875], ["Ga", 0.6667, 0.1667, 0.3875], ["Ga", 0.8333, 0.5, 0.3875], ["Ga", 0.0, 0.8333, 0.3875], ["Ga", 1.0, 0.3333, 0.3875], ["N", 0.0, 0.5, 0.3753], ["N", 0.1667, 0.8333, 0.3753], ["N", 0.0, 0.0, 0.3753], ["N", 0.1667, 0.3333, 0.3753], ["N", 0.3333, 0.6667, 0.3753], ["N", 0.3333, 0.1667, 0.3753], ["N", 0.5, 0.5, 0.3753], ["N", 0.6667, 0.8333, 0.3753], ["N", 0.5, 0.0, 0.3753], ["N", 0.6667, 0.3333, 0.3753], ["N", 0.8333, 0.6667, 0.3753], ["N", 0.8333, 0.1667, 0.3753], ["Ga", 0.0, 0.5, 0.3378], ["Ga", 0.1667, 0.8333, 0.3378], ["Ga", 0.0, 0.0, 0.3378], ["Ga", 0.1667, 0.3333, 0.3378], ["Ga", 0.3333, 0.6667, 0.3378], ["Ga", 0.3333, 0.1667, 0.3378], ["Ga", 0.5, 0.5, 0.3378], ["Ga", 0.6667, 0.8333, 0.3378], ["Ga", 0.5, 0.0, 0.3378], ["Ga", 0.6667, 0.3333, 0.3378], ["Ga", 0.8333, 0.6667, 0.3378], ["Ga", 0.8333, 0.1667, 0.3378], ["N", 0.1667, 0.6667, 0.3256], ["N", 0.3333, 1.0, 0.3256], ["N", 0.1667, 0.1667, 0.3256], ["N", 0.3333, 0.5, 0.3256], ["N", 0.5, 0.8333, 0.3256], ["N", 0.5, 0.3333, 0.3256], ["N", 0.6667, 0.6667, 0.3256], ["N", 0.8333, 1.0, 0.3256], ["N", 0.6667, 0.1667, 0.3256], ["N", 0.8333, 0.5, 0.3256], ["N", 0.0, 0.8333, 0.3256], ["N", 1.0, 0.3333, 0.3256], ["H", 0.3333, 1.0, 0.3061], ["H", 0.1667, 0.1667, 0.3061], ["H", 0.3333, 0.5, 0.3061], ["H", 0.5, 0.8333, 0.3061], ["H", 0.6667, 0.6667, 0.3061], ["H", 0.6667, 0.1667, 0.3061], ["H", 0.8333, 0.5, 0.3061], ["H", 0.0, 0.8333, 0.3061], ["H", 1.0, 0.3333, 0.3061], ["Ga", 0.9938, 0.4919, 0.9974], ["Ga", 0.1751, 0.839, 0.9972], ["Ga", 0.9938, 0.9979, 0.9991], ["Ga", 0.1768, 0.3355, 0.9991], ["Ga", 0.335, 0.6697, 0.9978], ["Ga", 0.336, 0.1654, 0.0081], ["Ga", 0.5013, 0.5077, 0.9962], ["Ga", 0.6643, 0.852, 0.0053], ["Ga", 0.5169, 0.0024, 0.0021], ["Ga", 0.6537, 0.3257, 0.9981], ["Ga", 0.8438, 0.669, 0.9968], ["Ga", 0.8182, 0.1505, 0.003], ["N", 0.1628, 0.6638, 0.0101], ["N", 0.3442, 0.0012, 0.0123], ["N", 0.1657, 0.1625, 0.0124], ["N", 0.3374, 0.5053, 0.0117], ["N", 0.4901, 0.829, 0.0152], ["N", 0.4979, 0.3409, 0.0124], ["N", 0.6721, 0.6781, 0.0092], ["N", 0.8381, 0.0014, 0.016], ["N", 0.6679, 0.1747, 0.0144], ["N", 0.8266, 0.4954, 0.0104], ["N", 0.0065, 0.836, 0.0111], ["N", 0.9976, 0.3236, 0.0101], ["Ga", 0.1662, 0.666, 0.048], ["Ga", 0.3339, 0.9969, 0.0502], ["Ga", 0.1638, 0.1661, 0.0501], ["Ga", 0.3349, 0.5018, 0.0487], ["Ga", 0.4972, 0.8316, 0.0513], ["Ga", 0.5026, 0.3374, 0.05], ["Ga", 0.668, 0.6672, 0.0483], ["Ga", 0.8349, 0.0006, 0.0518], ["Ga", 0.6669, 0.1685, 0.0508], ["Ga", 0.8328, 0.4996, 0.0482], ["Ga", 0.0006, 0.8332, 0.0484], ["Ga", 0.0001, 0.3328, 0.0486], ["N", 0.0, 0.5, 0.0619], ["N", 0.1667, 0.8333, 0.0619], ["N", 0.0, 0.0, 0.0619], ["N", 0.1667, 0.3333, 0.0619], ["N", 0.3333, 0.6667, 0.0619], ["N", 0.3333, 0.1667, 0.0619], ["N", 0.5, 0.5, 0.0619], ["N", 0.6667, 0.8333, 0.0619], ["N", 0.5, 0.0, 0.0619], ["N", 0.6667, 0.3333, 0.0619], ["N", 0.8333, 0.6667, 0.0619], ["N", 0.8333, 0.1667, 0.0619], ["Ga", 0.0, 0.5, 0.0993], ["Ga", 0.1667, 0.8333, 0.0993], ["Ga", 0.0, 0.0, 0.0993], ["Ga", 0.1667, 0.3333, 0.0993], ["Ga", 0.3333, 0.6667, 0.0993], ["Ga", 0.3333, 0.1667, 0.0993], ["Ga", 0.5, 0.5, 0.0993], ["Ga", 0.6667, 0.8333, 0.0993], ["Ga", 0.5, 0.0, 0.0993], ["Ga", 0.6667, 0.3333, 0.0993], ["Ga", 0.8333, 0.6667, 0.0993], ["Ga", 0.8333, 0.1667, 0.0993], ["N", 0.1667, 0.6667, 0.1116], ["N", 0.3333, 1.0, 0.1116], ["N", 0.1667, 0.1667, 0.1116], ["N", 0.3333, 0.5, 0.1116], ["N", 0.5, 0.8333, 0.1116], ["N", 0.5, 0.3333, 0.1116], ["N", 0.6667, 0.6667, 0.1116], ["N", 0.8333, 1.0, 0.1116], ["N", 0.6667, 0.1667, 0.1116], ["N", 0.8333, 0.5, 0.1116], ["N", 0.0, 0.8333, 0.1116], ["N", 1.0, 0.3333, 0.1116], ["Ga", 0.1667, 0.6667, 0.149], ["Ga", 0.3333, 1.0, 0.149], ["Ga", 0.1667, 0.1667, 0.149], ["Ga", 0.3333, 0.5, 0.149], ["Ga", 0.5, 0.8333, 0.149], ["Ga", 0.5, 0.3333, 0.149], ["Ga", 0.6667, 0.6667, 0.149], ["Ga", 0.8333, 1.0, 0.149], ["Ga", 0.6667, 0.1667, 0.149], ["Ga", 0.8333, 0.5, 0.149], ["Ga", 0.0, 0.8333, 0.149], ["Ga", 1.0, 0.3333, 0.149], ["N", 0.0, 0.5, 0.1612], ["N", 0.1667, 0.8333, 0.1612], ["N", 0.0, 0.0, 0.1612], ["N", 0.1667, 0.3333, 0.1612], ["N", 0.3333, 0.6667, 0.1612], ["N", 0.3333, 0.1667, 0.1612], ["N", 0.5, 0.5, 0.1612], ["N", 0.6667, 0.8333, 0.1612], ["N", 0.5, 0.0, 0.1612], ["N", 0.6667, 0.3333, 0.1612], ["N", 0.8333, 0.6667, 0.1612], ["N", 0.8333, 0.1667, 0.1612], ["Ga", 0.0, 0.5, 0.1986], ["Ga", 0.1667, 0.8333, 0.1986], ["Ga", 0.0, 0.0, 0.1986], ["Ga", 0.1667, 0.3333, 0.1986], ["Ga", 0.3333, 0.6667, 0.1986], ["Ga", 0.3333, 0.1667, 0.1986], ["Ga", 0.5, 0.5, 0.1986], ["Ga", 0.6667, 0.8333, 0.1986], ["Ga", 0.5, 0.0, 0.1986], ["Ga", 0.6667, 0.3333, 0.1986], ["Ga", 0.8333, 0.6667, 0.1986], ["Ga", 0.8333, 0.1667, 0.1986], ["N", 0.1667, 0.6667, 0.2109], ["N", 0.3333, 1.0, 0.2109], ["N", 0.1667, 0.1667, 0.2109], ["N", 0.3333, 0.5, 0.2109], ["N", 0.5, 0.8333, 0.2109], ["N", 0.5, 0.3333, 0.2109], ["N", 0.6667, 0.6667, 0.2109], ["N", 0.8333, 1.0, 0.2109], ["N", 0.6667, 0.1667, 0.2109], ["N", 0.8333, 0.5, 0.2109], ["N", 0.0, 0.8333, 0.2109], ["N", 1.0, 0.3333, 0.2109], ["H", 0.3333, 1.0, 0.2304], ["H", 0.1667, 0.1667, 0.2304], ["H", 0.3333, 0.5, 0.2304], ["H", 0.5, 0.8333, 0.2304], ["H", 0.6667, 0.6667, 0.2304], ["H", 0.6667, 0.1667, 0.2304], ["H", 0.8333, 0.5, 0.2304], ["H", 0.0, 0.8333, 0.2304], ["H", 1.0, 0.3333, 0.2304], ["Sr", 0.3694, 0.2637, 0.9467], ["Sr", 0.6681, 0.1075, 0.8773], ["O", 0.1666, 0.5108, 0.6818], ["Sr", 0.1801, 0.3825, 0.7171], ["Al", 0.9734, 0.6808, 0.8806], ["Sr", 0.3626, 0.4836, 0.6641], ["O", 0.4343, 0.0862, 0.8726], ["O", 0.0945, 0.1531, 0.7609], ["O", 0.7534, 0.9391, 0.8616], ["Sr", 0.7638, 0.7041, 0.7152], ["O", 0.5811, 0.1785, 0.7901], ["Sr", 0.0559, 0.9097, 0.9378], ["O", 0.6408, 0.4197, 0.8268], ["O", 0.7022, 0.8888, 0.9185], ["O", 0.9732, 0.9537, 0.5721], ["O", 0.1527, 0.3369, 0.6317], ["O", 0.867, 0.9237, 0.6917], ["O", 0.2132, 0.3336, 0.9654], ["Sr", 0.2895, 0.3273, 0.784], ["O", 0.7996, 0.8289, 0.8184], ["Al", 0.0656, 0.5791, 0.6954], ["O", 0.9517, 0.7972, 0.7457], ["Sr", 0.1567, 0.6683, 0.9368], ["Sr", 0.4808, 0.66, 0.7508], ["O", 0.7852, 0.702, 0.6394], ["O", 0.9109, 0.1754, 0.717], ["O", 0.0339, 0.0377, 0.8559], ["O", 0.9165, 0.2227, 0.5695], ["O", 0.6524, 0.2988, 0.7398], ["Sr", 0.4607, 0.2878, 0.7152], ["O", 0.1041, 0.4455, 0.9132], ["O", 0.2299, 0.2187, 0.6907], ["O", 0.2864, 0.1625, 0.5731], ["O", 0.4936, 0.5338, 0.7102], ["O", 0.216, 0.8836, 0.9636], ["Sr", 0.5847, 0.5902, 0.8233], ["O", 0.8819, 0.5037, 0.8944], ["O", 0.1499, 0.7629, 0.6957], ["Sr", 0.339, 0.5254, 0.9313], ["O", 0.857, 0.7395, 0.8694], ["Sr", 0.6945, 0.4614, 0.6505], ["O", 0.8603, 0.675, 0.9616], ["Sr", 0.6799, 0.8308, 0.6536], ["Sr", 0.8579, 0.4508, 0.8413], ["O", 0.1068, 0.008, 0.6323], ["O", 0.3962, 0.449, 0.8917], ["Sr", 0.6108, 0.9045, 0.8179], ["O", 0.7044, 0.3185, 0.5698], ["Sr", 0.1052, 0.0276, 0.723], ["Sr", 0.9744, 0.3043, 0.7605], ["O", 0.3755, 0.7086, 0.9639], ["Sr", 0.0256, 0.1416, 0.6012], ["Sr", 0.6967, 0.0936, 0.5915], ["Al", 0.9439, 0.3814, 0.8972], ["O", 0.8096, 0.0504, 0.6309], ["O", 0.4635, 0.3762, 0.6318], ["Al", 0.7817, 0.9978, 0.7105], ["O", 0.5369, 0.5063, 0.5736], ["O", 0.7005, 0.1668, 0.8344], ["O", 0.4249, 0.9941, 0.6412], ["O", 0.2175, 0.3807, 0.8249], ["Sr", 0.3596, 0.7978, 0.61], ["O", 0.9416, 0.9991, 0.9663], ["O", 0.6464, 0.0004, 0.6923], ["Sr", 0.7878, 0.3081, 0.706], ["Sr", 0.274, 0.189, 0.879], ["O", 0.0955, 0.7869, 0.9038], ["Sr", 0.5337, 0.0387, 0.7536], ["Sr", 0.2585, 0.6111, 0.8042], ["O", 0.0231, 0.5052, 0.7265], ["O", 0.6585, 0.8697, 0.573], ["Sr", 0.0193, 0.1273, 0.6616], ["O", 0.8818, 0.382, 0.7979], ["O", 0.156, 0.1371, 0.9181], ["Sr", 0.7477, 0.7337, 0.5933], ["Sr", 0.0393, 0.4672, 0.6416], ["O", 0.5201, 0.5126, 0.9611], ["Sr", 0.1411, 0.9107, 0.5923], ["Al", 0.8716, 0.879, 0.8495], ["Sr", 0.8792, 0.9325, 0.7731], ["O", 0.9113, 0.5201, 0.6768], ["O", 0.9545, 0.3086, 0.8679], ["Sr", 0.0186, 0.7778, 0.653], ["O", 0.0713, 0.6574, 0.8557], ["O", 0.9004, 0.6664, 0.5701], ["Sr", 0.9196, 0.0607, 0.8959], ["O", 0.4532, 0.9918, 0.5741], ["O", 0.2326, 0.4818, 0.7639], ["Sr", 0.2327, 0.4931, 0.867], ["O", 0.102, 0.6868, 0.6186], ["Sr", 0.9775, 0.1908, 0.8304], ["O", 0.7109, 0.8787, 0.7369], ["O", 0.2729, 0.6116, 0.5731], ["Sr", 0.9891, 0.2472, 0.9472], ["O", 0.3287, 0.0074, 0.7299], ["O", 0.4528, 0.6758, 0.6338], ["Sr", 0.6975, 0.435, 0.7766], ["Sr", 0.4883, 0.1866, 0.8296], ["Sr", 0.3564, 0.486, 0.6027], ["Sr", 0.9248, 0.4822, 0.5881], ["Sr", 0.3963, 0.9379, 0.6883], ["O", 0.8036, 0.101, 0.7905], ["Sr", 0.6642, 0.1371, 0.6517], ["Sr", 0.2933, 0.8311, 0.8732], ["O", 0.4252, 0.7084, 0.8445], ["Sr", 0.3386, 0.1578, 0.6515], ["Sr", 0.5222, 0.9256, 0.938], ["Sr", 0.7776, 0.4413, 0.9399], ["Sr", 0.7089, 0.7671, 0.9539], ["Al", 0.742, 0.2095, 0.8018], ["O", 0.815, 0.2364, 0.9149], ["O", 0.7853, 0.3427, 0.6243], ["O", 0.3826, 0.7478, 0.907], ["O", 0.4373, 0.8106, 0.7819], ["Sr", 0.1407, 0.757, 0.7425], ["O", 0.5649, 0.245, 0.6798], ["O", 0.9772, 0.4605, 0.9631], ["O", 0.6632, 0.9946, 0.9788], ["Sr", 0.5734, 0.7249, 0.8839], ["O", 0.5336, 0.525, 0.7803], ["O", 0.5872, 0.2652, 0.9655], ["Sr", 0.5112, 0.2862, 0.593]]}, "definitions": "The barrier for holes is the channel's valence edge less the insulator's, and that for electrons is the insulator's conduction edge less the channel's. By our own rule, the glass's valence edge passes over one filled level for every 20 anions, which in oxides usually puts it 0.2 to 0.7 eV under the highest, and with nitrogen can put it further. Its conduction edge passes over up to as many empty levels that are spread over fewer than ten atoms.", "run_times": ["r²SCAN and HSE06 on the channel's crystal (4 atoms): 11 s on 16 vCPUs (Intel Xeon).", "melt, quench and vibrations of the glass with PET-MAD, 6 runs (113 atoms): 2,340 to 8,472 s each on 4 vCPUs (AMD EPYC).", "r²SCAN relaxation of the glass in the DFT code, 6 runs (113 atoms): 171 to 384 s each on 16 vCPUs (AMD EPYC, Intel Xeon).", "levels of the glass in the DFT code, once with HSE06 and twice with dielectric-dependent PBE0, 6 runs (113 atoms): 332 to 645 s each on 16 vCPUs (AMD EPYC, Intel Xeon).", "melt and quench of the insulator on the channel with PET-MAD, 10 runs (290 atoms): 685 to 2,175 s each on 16 vCPUs (AMD EPYC, Intel Xeon).", "r²SCAN relaxation of the stack in the DFT code, 10 runs (380 atoms): 711 to 2,630 s each on 16 vCPUs (Intel Xeon)."]}